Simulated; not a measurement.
{"formula": "Na2Cu(CO3)2·3H2O", "space_group": "P2_1/c", "property": "Bader charges", "method": {"name": "r²SCAN+U+rVV10 (U = 3 eV on Cu), with Bader's analysis of the density", "program": "our DFT code", "known_error": "In our tests on over 100 crystals, our DFT code's and VASP's mean charges of an element differed by 0.01 e in the median, and by about 0.3 e at most, in perchlorates, where our DFT code's match a calculation with all the electrons."}, "notes": ["Sites are numbered by element in the order of the structure's list, and are given only where an element's atoms differ by 0.05 e or more.", "A Bader charge is not an oxidation state: in a salt it's usually smaller, and in an alloy it also counts how the atoms share the space.", "Our own script averages the atoms' charges, and gives any maximum of the density on a bond between two like atoms of a non-metal or metalloid to those atoms.", "The remaining notes are on the crystal's structure and ground state.", "In our tests on ten oxides and oxychlorides of divalent Cu, the gap in r²SCAN with a U missed measured ones by 0.4 eV on average, and was from 1.0 too narrow to 0.4 too wide.", "r²SCAN+U+rVV10 can choose the wrong magnetic order, or give one to a crystal that really has none."], "caution": "The crystal's structure or ground state is in some doubt; see the notes after the results.", "values": {"mean_charges_e": {"Na": 0.89, "Cu": 1.25, "H": 0.62, "C": 2.35, "O": -1.28}, "charges_of_unlike_sites_e": {"O1": -1.34, "O2": -1.27, "O3": -1.24, "O4": -1.27, "O5": -1.29, "O6": -1.32, "O7": -1.25, "O8": -1.27, "O9": -1.26}, "mean_basin_volumes_Å3": {"Na": 8.1, "Cu": 10.2, "H": 1.9, "C": 3.3, "O": 16.7}}, "structure": {"cell": {"a": 9.613, "b": 6.037, "c": 16.167, "beta": 123.54}, "sites": [["Na", "4e", 0.0358, 0.2335, 0.201], ["Na", "4e", 0.2949, 0.0231, 0.9035], ["Cu", "4e", 0.2993, 0.5005, 0.1769], ["H", "4e", 0.0229, 0.2409, 0.0142], ["H", "4e", 0.1467, 0.0694, 0.0914], ["H", "4e", 0.2759, 0.5501, 0.8904], ["H", "4e", 0.2927, 0.6093, 0.9888], ["H", "4e", 0.4332, 0.0179, 0.121], ["H", "4e", 0.45, 0.2483, 0.5899], ["C", "4e", 0.0915, 0.7379, 0.1686], ["C", "4e", 0.442, 0.149, 0.3256], ["O", "4e", 0.0175, 0.1416, 0.8354], ["O", "4e", 0.1154, 0.2254, 0.0841], ["O", "4e", 0.1429, 0.7426, 0.6087], ["O", "4e", 0.1663, 0.5795, 0.2333], ["O", "4e", 0.2362, 0.6552, 0.9197], ["O", "4e", 0.3154, 0.1489, 0.3303], ["O", "4e", 0.4311, 0.5186, 0.118], ["O", "4e", 0.4457, 0.0942, 0.0728], ["O", "4e", 0.4578, 0.2221, 0.7674]], "relaxed_in": "r²SCAN+U+rVV10 (U = 3 eV on Cu)", "starting_structure": "a measured one from the Crystallography Open Database"}, "ground_state": {"method": "r²SCAN+U+rVV10", "program": "our DFT code", "energy_above_hull_meV_per_atom": 8, "magnetic_order": "ferromagnetic", "kind_of_order_is_decided_in_this_method": false}, "notes_on_the_results": {"notes": ["The remaining notes are on the crystal's structure and ground state.", "The magnetic order is undecided, since the lowest states are too close to rank with confidence."]}, "run_times": {"this_property": ["Our DFT code, r²SCAN+U+rVV10 single point with Bader charges (80 atoms, 48 k-points, spin-polarised): 2.3 min on 16 vCPUs (Intel Xeon)."]}}